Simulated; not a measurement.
{"formula": "CaMn2As2", "space_group": "P-3m1", "property": "electronic permittivity and Born charges", "method": {"name": "HSE06 perturbation theory, with the ions held, on the structure from r²SCAN, in its magnetic order", "program": "dft", "known_error": "In our tests of HSE06 on 15 magnetic insulators, beside four in which it gave no value or didn't finish, the electronic permittivity was typically 6% from the measured one, and no crystal's mean error was much over 10%, except in two compounds of Eu, whose values were 20 and 51% too high."}, "notes": ["The indices and the reflectance, at normal incidence, hold well below the gap and above the vibrations, and the polarisability is by Clausius and Mossotti's relation. A single permittivity is a mean over directions, and the single index and the reflectance follow from the mean electronic permittivity. The principal indices are listed lowest first, and the birefringence is their spread.", "Tensors have x along a and y in the plane of a and b, and a Born tensor is that of the atom at its site's listed position, with a row for each direction of the field.", "The structure's stability wasn't tested in HSE06.", "The remaining notes are on the crystal's structure and ground state.", "A non-collinear magnetic order, of which none was calculated, may be lower.", "r²SCAN can choose the wrong magnetic order, or give one to a crystal that really has none."], "caution": "Some of these results are doubtful; see the notes after them.", "values": {"electronic_permittivity": 8.88, "refractive_index": 2.98, "principal_refractive_indices": [2.97, 2.97, 3.0], "birefringence": 0.03, "reflectance_below_the_gap": 0.248, "electronic_polarisability_Å3_per_formula_unit": 18.6, "electronic_permittivity_tensor": [[8.82, 0, 0], [0, 8.82, 0], [0, 0, 9.0]], "born_charges_e": [{"site": "Ca", "mean": 2.54, "tensor": [[2.21, 0, 0], [0, 2.21, 0], [0, 0, 3.2]]}, {"site": "Mn", "mean": 1.33, "tensor": [[1.45, 0, 0], [0, 1.45, 0], [0, 0, 1.09]]}, {"site": "As", "mean": -2.6, "tensor": [[-2.56, 0, 0], [0, -2.56, 0], [0, 0, -2.7]]}]}, "structure": {"cell": {"a": 4.225, "c": 6.968}, "sites": [["Ca", "1a", 0, 0, 0], ["Mn", "2d", "1/3", "2/3", 0.3797], ["As", "2d", "1/3", "2/3", 0.7414]], "relaxed_in": "r²SCAN", "starting_structure": "a calculated one from the Materials Project"}, "ground_state": {"method": "r²SCAN", "program": "dft", "energy_above_hull_meV_per_atom": 0, "magnetic_order": "antiferromagnetic"}, "notes_on_the_results": {"notes": ["Where the gap without exact exchange is narrow or closed, as it is here, HSE06's electronic permittivity can be far off.", "The remaining notes are on the crystal's structure and ground state.", "Learned potentials relaxed some other structures of this formula and put them higher, and DFT didn't calculate them, so one may still be lower.", "In rougher runs, whose k-points may differ, another magnetic order has nearly the lowest one's energy, and a gap in r²SCAN that is about 0.6 eV wider.", "Without a U, the gap in r²SCAN of a compound with moments on an open d shell can be several times too narrow."]}, "run_times": {"this_property": ["HSE06 single point (5 atoms, 100 k-points, spin-polarised): 34 s on 16 vCPUs (AMD EPYC).", "HSE06 DFPT permittivity and Born charges with their ground state (5 atoms, 100 k-points, 600-point k-mesh for the field's response in a reduced basis, 1,568-point k-mesh for the sum of the electric susceptibility, 18-point k-mesh for the exact exchange in that response, spin-polarised): 9.6 min on 32 vCPUs (AMD EPYC).", "Together these used 5.3 vCPU-hours."]}}